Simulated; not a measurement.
{"formula": "K5Np3O12", "space_group": "P-62m", "property": "band gap", "method": {"name": "HSE06, without phonons or spin–orbit coupling", "program": "dft"}, "notes": ["HSE06 exaggerates a metal's splitting of the spins, and can make a half-metal of one that really has no such gap, or no moments.", "The calculation keeps the crystal's symmetry, so it could miss a gap that needs orbitals or charges to order, or atoms to pair.", "The remaining notes are on the crystal's structure and ground state.", "A partly filled 5f shell has several states in r²SCAN, and a calculation can end in one that is up to 0.1 eV per atom above the lowest, with another gap and another ranking of the magnetic orders.", "The ground state's moments on neptunium are the spins alone, without the orbital moments that spin–orbit coupling brings. The real moments on neptunium, and their order, may be quite different, or they may vanish.", "r²SCAN can give a metal moments that are too large, or that the real one lacks, and can choose the wrong order."], "caution": "Some of these results are doubtful; see the notes after them.", "values": {"band_gap_eV": 0.0, "gap_of_one_spin_eV": 3.6, "sizes_of_the_largest_moments_within_atomic_spheres_μB": {"Np": 0.61}}, "structure": {"cell": {"a": 10.669, "c": 3.481}, "sites": [["K", "2c", "1/3", "2/3", 0], ["K", "3f", 0.2861, 0, 0], ["Np", "3g", 0.6609, 0, 0.5], ["O", "3f", 0.5397, 0, 0], ["O", "3f", 0.7812, 0, 0], ["O", "6k", 0.2019, 0.7664, 0.5]], "relaxed_in": "r²SCAN", "starting_structure": "a calculated one from the Alexandria database"}, "ground_state": {"method": "r²SCAN", "program": "dft", "energy_above_hull_meV_per_atom": 32, "band_gap_eV": 0.0, "band_gap_with_spin_orbit_eV": 0.0, "magnetic_order": "ferromagnetic", "kind_of_order_is_decided_in_this_method": false}, "notes_on_the_results": {"notes": ["It is a half-metal in HSE06: the minority spin has a gap of 3.60 eV, with the Fermi level about 1.0 eV above the gap's lower edge.", "In r²SCAN it is a half-metal too.", "The remaining notes are on the crystal's structure and ground state.", "The magnetic order is undecided, since the lowest states are too close to rank with confidence.", "r²SCAN puts the filled 5f levels of neptunium too high and the empty ones too low, which can close a gap, and then makes its magnetic order unreliable. Such salts are usually insulators, so the real crystal may well have a gap."], "on_the_method": {"known_error": "In our tests HSE06 and r²SCAN disagreed on which magnets are half-metals, as on Co₂MnSi and Co₂FeSi, and we have no test of one spin's gap against measurement."}}, "run_times": {"this_property": ["HSE06 single point with band energies (20 atoms, 72 k-points, bands at 5 k-points, spin-polarised): 8.5 min on 16 vCPUs (Intel Xeon).", "HSE06 single point with band energies (20 atoms, 72 k-points, bands at 5 k-points, spin-polarised): 4.7 min on 32 vCPUs (Intel Xeon).", "PBEsol+U single point, 3 runs (20 atoms, 20 k-points, spin-polarised): 20 to 94 s each on 4 vCPUs, summing to 2.4 min.", "PBEsol+U search for the lowest filling of the orbitals (20 atoms, 20 k-points, spin-polarised, light settings): 2.9 min on 4 vCPUs (Intel Xeon).", "Together these used 5.1 vCPU-hours."]}}